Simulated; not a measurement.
{"material": "amorphous SiO₂/largely crystalline HfO₂ with an oxide layer of 75% Zr and 25% Ti", "family": "dipole layers between amorphous silica and largely crystalline hafnia", "design": {"dopant": "Zr", "codopant": "Ti", "share": 25}, "added_cations_1e14_per_cm2": {"Ti": 1.81, "Zr": 5.44}, "method": "Learned potentials made this structure. NEP89 quenched the two films, and PET-MAD relaxed them, and then, with every mass set to 25 u, melted the middle of the stack at 5000 K, held it at 3200 K for 4.5 ps, cooled it to 1400 K in 9 ps and then to 100 K, and relaxed it. r²SCAN at 500 eV (PAW, Γ point, dipole correction) then relaxed it for up to 12 steps, towards 0.12 eV/Å. Atoms tagged 0 stayed where the potentials put them, and those tagged 2 moved as one body. The undoped stacks' and crystalline oxides' values were calculated beforehand in the DFT code, with the same PAW files. A threshold shift is the vacuum step of a blank, which is the same stack with a layer of HfO₂, less this stack's.", "check_against_measurements": "This method missed its check: for six elements, differences between mean shifts were 0.32 V off, where 0.25 was allowed and predicting no change gives 0.44. That supports a large change's direction, and not its size. The other quantities are unchecked. Measured with Ti alone, in other stacks: about +0.25 V for 1 nm of its oxide (Maeng et al., Applied Physics Letters 96, 082905, 2010). No measured shift was compared for Zr.", "limits": "There is no silicon channel, gate metal or fixed charge, and the layer was put at the interface by hand. The potentials have no explicit long-range electrostatics. PET-MAD's energies favour large dipoles more than r²SCAN's do, so it probably exaggerates differences between layers. The slab's free faces can set its gap. The melt's height is fixed by an assumed volume for each oxide, which the added thickness mostly repeats.", "note": "This is one small glass. Its step scatters from glass to glass by 0.6 to 1.2 V, depending on the layer, so only the mean of many is a prediction. A state's shares are as the DFT code divides it among the atoms, and another division would give other shares.", "zero_of_the_shifts": "The blank only adds HfO₂ to HfO₂, which should shift nothing, yet its vacuum step lies 0.26 ± 0.05 V from that of the stack with no layer, for an unknown cause. So the zero of these shifts is unsure by about that much, and those from the blank were mostly more negative than the measured ones. This layer's mean shift is negative from the blank and positive from the stack with no layer, so the calculation doesn't show which way it moves a threshold.", "threshold_shift_of_all_cells_V": {"mean": -0.047, "standard_error": 0.061, "cells": 127, "mean_from_the_stack_with_no_layer": 0.218}, "r2SCAN": {"vacuum_step_hafnia_less_silica_eV": -1.186, "slab_gap_eV": 3.489, "highest_filled_state_shares": {"Si": 0.0, "O": 0.95, "Hf": 0.04, "Zr": 0.0, "Ti": 0.0}, "lowest_empty_state_shares": {"Si": 0.0, "O": 0.21, "Hf": 0.03, "Zr": 0.06, "Ti": 0.7}, "threshold_shift_V": -0.789, "largest_force_left_eV_per_angstrom": 0.079, "dopants": {"Ti": {"effective_coordination_number": 4.13, "oxygen_bond_angstrom": 1.876, "share_of_its_oxygens_on_Si": 0.3, "share_of_its_oxygens_on_Hf": 0.4}, "Zr": {"effective_coordination_number": 4.94, "oxygen_bond_angstrom": 2.064, "share_of_its_oxygens_on_Si": 0.52, "share_of_its_oxygens_on_Hf": 0.44}}, "Si_O_Si_bridges": 39, "oxygens_on_one_Si": 18, "O_O_bonds": 0}, "structure_from_the_learned_potentials": {"cell_angstrom": [10.5, 10.5, 29.0], "elements": "Si Si O O O Si O Si Si O O Si O O Si O O O O O O Si O O Si Si Si Si O O O Si O O O O Si O Si O O O O O Si O O O Si O O Si O Si O O Si O O O Si O Si O O O O O Si O Si O O O O Hf O Hf O Hf O O Hf O Hf Hf O O Hf O O O Hf O Hf O Hf O O O Hf O Hf O Hf Hf O Hf O O O O O O O O O O O O Hf O O O O Hf Hf O O Hf O O O Hf Hf Hf O Hf O O Hf O O O O Zr O O Ti O O Zr O O O O Zr O O O Ti O Zr Zr O O O Zr", "tags": "011011000100011110110110101111011001110111111100100100111010000011000100212111112222122221121212211111221112212111212121221212121222212221112211111111111111111111111111", "positions_angstrom": [[5.265, 9.789, 6.115], [7.566, 5.76, 9.148], [3.97, 5.285, 15.393], [4.364, 3.748, 6.52], [8.586, 5.204, 10.284], [10.116, 6.028, 16.408], [2.082, 4.79, 7.17], [4.171, 7.804, 8.128], [0.012, 1.104, 6.842], [5.203, 9.434, 12.759], [4.382, 6.175, 7.847], [0.307, 8.926, 5.85], [2.952, 1.602, 7.325], [7.235, 3.98, 12.872], [9.345, 9.018, 10.989], [3.89, 2.567, 14.538], [7.21, 2.025, 18.087], [5.263, 8.869, 7.492], [9.687, 2.746, 10.332], [7.216, 10.383, 14.501], [6.665, 4.502, 8.64], [5.042, 6.419, 10.487], [1.826, 2.939, 9.047], [0.81, 10.486, 5.953], [7.085, 2.59, 12.12], [8.231, 9.89, 6.087], [1.079, 8.598, 12.855], [5.299, 7.874, 13.222], [1.564, 7.089, 13.336], [0.626, 1.133, 11.826], [0.596, 0.721, 8.34], [3.912, 3.674, 15.771], [1.723, 8.72, 16.22], [3.448, 6.298, 5.479], [4.139, 8.991, 5.189], [9.227, 0.064, 10.489], [2.127, 0.531, 11.595], [6.596, 2.77, 10.608], [2.056, 1.378, 8.658], [4.153, 7.82, 14.374], [9.114, 8.135, 9.683], [8.503, 1.775, 12.343], [6.532, 6.737, 9.927], [1.606, 1.171, 14.66], [9.94, 4.342, 10.196], [3.057, 1.539, 12.48], [1.498, 8.148, 5.059], [10.365, 4.466, 8.646], [9.643, 1.428, 11.239], [6.758, 9.815, 5.428], [2.825, 8.132, 7.27], [5.72, 3.583, 9.535], [8.307, 6.558, 7.939], [2.994, 7.885, 5.662], [4.129, 7.621, 9.749], [2.564, 0.583, 10.012], [2.43, 2.286, 13.816], [8.932, 0.849, 6.478], [0.31, 8.501, 11.443], [9.318, 9.075, 5.161], [3.603, 5.219, 6.74], [0.397, 2.699, 6.731], [4.455, 2.186, 7.126], [5.073, 0.924, 6.289], [4.76, 4.768, 10.256], [0.484, 4.919, 11.304], [5.297, 2.321, 8.525], [10.45, 8.149, 7.268], [1.056, 3.74, 7.84], [4.946, 6.781, 12.062], [9.045, 8.014, 8.098], [8.076, 9.159, 7.52], [2.085, 5.656, 23.881], [9.344, 4.599, 16.369], [9.081, 5.656, 23.878], [8.829, 8.324, 17.692], [9.028, 9.908, 16.132], [3.694, 5.843, 19.792], [1.711, 0.353, 17.695], [7.407, 0.654, 19.79], [9.074, 2.847, 23.937], [2.08, 0.406, 23.887], [0.332, 1.698, 23.515], [0.336, 0.444, 21.932], [9.065, 2.953, 17.656], [9.087, 9.535, 22.418], [9.086, 0.407, 23.889], [0.331, 3.17, 22.129], [3.833, 6.946, 23.514], [7.316, 9.955, 18.043], [5.373, 7.024, 19.706], [5.582, 8.096, 23.941], [7.235, 5.836, 19.862], [5.578, 0.406, 23.874], [2.234, 8.744, 18.232], [7.34, 0.439, 21.931], [2.084, 4.284, 22.41], [9.024, 4.849, 20.234], [10.115, 6.506, 17.996], [1.81, 1.685, 19.92], [5.514, 3.221, 18.592], [5.838, 9.712, 20.268], [9.078, 4.281, 22.412], [7.319, 5.692, 21.931], [0.419, 5.477, 19.683], [3.72, 0.755, 19.837], [1.071, 5.935, 15.752], [5.576, 4.286, 22.414], [2.085, 2.848, 23.938], [7.927, 7.58, 19.301], [2.083, 8.098, 23.939], [0.055, 9.152, 18.382], [2.095, 9.661, 20.215], [2.493, 3.426, 16.457], [7.337, 8.416, 22.129], [9.332, 1.665, 19.34], [5.578, 5.654, 23.892], [8.998, 9.877, 20.38], [3.821, 0.437, 21.926], [2.138, 4.558, 20.297], [5.583, 9.528, 22.41], [5.575, 2.846, 23.938], [4.004, 9.765, 18.44], [3.834, 8.413, 22.121], [6.986, 4.821, 18.124], [3.828, 1.697, 23.507], [1.73, 2.446, 17.97], [3.83, 3.16, 22.113], [5.568, 4.478, 20.317], [7.332, 6.946, 23.515], [0.336, 8.416, 22.119], [0.337, 5.694, 21.926], [7.325, 3.166, 22.119], [0.264, 0.244, 19.795], [0.336, 6.95, 23.509], [2.084, 9.534, 22.412], [3.837, 5.69, 21.93], [5.672, 8.617, 18.539], [5.55, 0.634, 16.085], [6.733, 7.652, 13.942], [7.328, 1.7, 23.51], [9.088, 8.096, 23.941], [2.006, 6.953, 19.322], [10.473, 1.837, 16.848], [9.705, 5.129, 13.736], [0.589, 10.479, 15.915], [5.602, 1.714, 20.035], [6.634, 7.603, 17.048], [0.801, 5.249, 13.07], [8.084, 2.331, 15.76], [2.285, 9.621, 12.411], [8.128, 4.115, 14.624], [0.326, 3.873, 18.477], [5.956, 1.734, 12.856], [0.106, 9.23, 14.029], [1.708, 3.703, 13.531], [5.253, 0.442, 14.007], [4.259, 4.925, 18.181], [8.419, 8.794, 12.27], [6.878, 5.354, 15.294], [7.296, 0.669, 16.309], [3.815, 7.439, 17.288], [8.376, 8.717, 14.254], [5.658, 5.825, 16.719], [9.198, 7.298, 15.85], [5.336, 3.473, 16.499], [3.756, 2.214, 18.426], [2.774, 7.051, 15.509]]}, "structure_after_r2SCAN": {"cell_angstrom": [10.5, 10.5, 29.0], "elements": "Si Si O O O Si O Si Si O O Si O O Si O O O O O O Si O O Si Si Si Si O O O Si O O O O Si O Si O O O O O Si O O O Si O O Si O Si O O Si O O O Si O Si O O O O O Si O Si O O O O Hf O Hf O Hf O O Hf O Hf Hf O O Hf O O O Hf O Hf O Hf O O O Hf O Hf O Hf Hf O Hf O O O O O O O O O O O O Hf O O O O Hf Hf O O Hf O O O Hf Hf Hf O Hf O O Hf O O O O Zr O O Ti O O Zr O O O O Zr O O O Ti O Zr Zr O O O Zr", "tags": "011011000100011110110110101111011001110111111100100100111010000011000100212111112222122221121212211111221112212111212121221212121222212221112211111111111111111111111111", "positions_angstrom": [[5.265, 9.789, 6.115], [7.554, 5.772, 9.142], [3.877, 5.331, 15.395], [4.364, 3.748, 6.52], [8.572, 5.222, 10.272], [10.051, 6.125, 16.442], [2.082, 4.79, 7.17], [4.171, 7.804, 8.128], [0.012, 1.104, 6.842], [5.154, 9.529, 12.79], [4.382, 6.175, 7.847], [0.307, 8.926, 5.85], [2.952, 1.602, 7.325], [7.63, 3.975, 12.714], [9.373, 9.01, 10.968], [3.832, 2.624, 14.538], [7.171, 2.103, 18.081], [5.263, 8.869, 7.492], [9.657, 2.763, 10.357], [7.166, 10.447, 14.515], [6.665, 4.502, 8.64], [5.044, 6.449, 10.496], [1.823, 2.937, 9.047], [0.81, 10.486, 5.953], [7.17, 2.579, 12.105], [8.231, 9.89, 6.087], [1.064, 8.607, 12.872], [5.299, 7.958, 13.228], [1.587, 7.124, 13.397], [0.647, 1.178, 11.82], [0.596, 0.721, 8.34], [3.838, 3.727, 15.778], [1.716, 8.839, 16.209], [3.448, 6.298, 5.479], [4.139, 8.991, 5.189], [9.391, 0.026, 10.375], [2.136, 0.548, 11.595], [6.542, 2.738, 10.637], [2.056, 1.378, 8.658], [4.204, 7.842, 14.423], [9.116, 8.104, 9.683], [8.452, 1.564, 12.238], [6.521, 6.758, 9.906], [1.566, 1.212, 14.637], [9.918, 4.353, 10.191], [3.07, 1.545, 12.499], [1.498, 8.148, 5.059], [10.365, 4.466, 8.646], [9.666, 1.39, 11.182], [6.758, 9.815, 5.428], [2.825, 8.132, 7.27], [5.72, 3.587, 9.547], [8.307, 6.558, 7.939], [2.994, 7.885, 5.662], [4.116, 7.631, 9.745], [2.579, 0.597, 10.014], [2.388, 2.325, 13.8], [8.932, 0.849, 6.478], [0.286, 8.394, 11.48], [9.318, 9.075, 5.161], [3.603, 5.219, 6.74], [0.397, 2.699, 6.731], [4.455, 2.186, 7.126], [5.073, 0.924, 6.289], [4.775, 4.788, 10.28], [0.467, 4.946, 11.283], [5.297, 2.321, 8.525], [10.45, 8.149, 7.268], [1.056, 3.74, 7.84], [4.961, 6.859, 12.06], [9.045, 8.014, 8.098], [8.076, 9.159, 7.52], [2.016, 5.727, 23.865], [9.272, 4.696, 16.354], [9.012, 5.727, 23.862], [8.772, 8.418, 17.701], [8.998, 9.995, 16.132], [3.617, 5.902, 19.761], [1.588, 0.426, 17.738], [7.346, 0.715, 19.772], [9.005, 2.918, 23.921], [2.011, 0.476, 23.871], [0.263, 1.768, 23.499], [0.267, 0.515, 21.916], [9.028, 3.019, 17.631], [9.018, 9.606, 22.402], [9.017, 0.478, 23.873], [0.262, 3.241, 22.113], [3.764, 7.017, 23.497], [7.24, 10.032, 18.006], [5.275, 7.097, 19.722], [5.513, 8.167, 23.924], [7.147, 5.91, 19.843], [5.509, 0.476, 23.858], [2.185, 8.805, 18.233], [7.272, 0.51, 21.915], [2.015, 4.354, 22.394], [8.942, 4.933, 20.225], [9.965, 6.57, 18.036], [1.769, 1.741, 19.936], [5.457, 3.287, 18.576], [5.764, 9.793, 20.242], [9.009, 4.352, 22.396], [7.25, 5.763, 21.915], [0.345, 5.544, 19.682], [3.687, 0.812, 19.831], [1.05, 6.05, 15.908], [5.507, 4.357, 22.398], [2.016, 2.919, 23.922], [7.749, 7.688, 19.25], [2.014, 8.169, 23.923], [0.004, 9.175, 18.392], [2.044, 9.714, 20.204], [2.426, 3.446, 16.459], [7.268, 8.487, 22.112], [9.306, 1.708, 19.284], [5.509, 5.725, 23.876], [8.93, 9.939, 20.354], [3.752, 0.508, 21.91], [2.069, 4.617, 20.274], [5.514, 9.598, 22.394], [5.506, 2.917, 23.922], [3.948, 9.831, 18.426], [3.765, 8.483, 22.105], [6.913, 4.91, 18.093], [3.759, 1.768, 23.491], [1.671, 2.518, 18.009], [3.761, 3.231, 22.097], [5.507, 4.551, 20.294], [7.263, 7.016, 23.499], [0.267, 8.487, 22.102], [0.268, 5.764, 21.91], [7.256, 3.237, 22.103], [0.215, 0.295, 19.785], [0.267, 7.021, 23.493], [2.015, 9.605, 22.396], [3.768, 5.76, 21.914], [5.614, 8.652, 18.524], [5.482, 0.72, 16.063], [6.762, 7.731, 13.884], [7.259, 1.77, 23.493], [9.019, 8.167, 23.925], [1.922, 7.008, 19.301], [10.43, 1.935, 16.796], [9.752, 5.283, 13.795], [0.538, 10.562, 15.914], [5.559, 1.793, 20.03], [6.527, 7.66, 16.986], [0.796, 5.3, 13.034], [8.019, 2.422, 15.735], [2.254, 9.628, 12.39], [8.117, 4.204, 14.608], [0.252, 3.949, 18.47], [6.014, 1.982, 13.044], [0.085, 9.27, 14.014], [1.664, 3.733, 13.502], [5.214, 0.572, 14.008], [4.204, 4.992, 18.155], [8.414, 8.938, 12.24], [6.745, 5.367, 15.163], [7.234, 0.75, 16.3], [3.739, 7.5, 17.311], [8.366, 8.816, 14.225], [5.61, 5.876, 16.666], [9.154, 7.392, 15.856], [5.266, 3.52, 16.492], [3.7, 2.276, 18.436], [2.733, 7.134, 15.513]]}, "run_times": ["melt and quench of 2 cells with the learned potential PET-MAD, 64 runs (168 atoms): 2,771 to 4,837 s each on 4 vCPUs (AMD EPYC, Intel Xeon).", "r²SCAN relaxation, 128 runs (168 atoms): 106 to 725 s each on 16 vCPUs (AMD EPYC, Intel Xeon).", "HSE06 single point, 4 runs (168 atoms): 511 to 561 s each on 16 vCPUs (AMD EPYC)."]}